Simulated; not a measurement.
{"material": "TiPt₃ on 3C-SiC(001)", "family": "contacts to silicon carbide", "design": {"semiconductor": "3C-SiC", "face": "(001)", "contact": "TiPt3"}, "name": "TiPt₃ on 3C-SiC(001)", "semiconductor": "3C-SiC", "semiconductor_face": "(001)", "contact": "TiPt3", "contact_structure": "relaxed from COD 1539263", "contact_space_group": "Pm-3m", "spin": "none, so any magnetic order is left out", "terminating_element": null, "segregated_element": null, "method": "Periodic cells of alternating semiconductor and contact, each with two interfaces and its own orientation of the contact, which takes the strain. The learned potential PET-MAD chose each cell's endings and arrangement. Our DFT code then relaxed all but the semiconductor's middle in r²SCAN (PAW, 480 eV). A barrier joins r²SCAN's Fermi level to the bulk's HSE06 band edges through the electrostatic potential in that middle, with spin–orbit coupling in the valence edge. It and the interface energy are means of the cell's two interfaces. The interface energy is against the bulk semiconductor and the strained contact, whose strain energy is the learned potential's, at the chemical potentials given, which are in the middle of any range that is left free, and against the pure element for any added atoms. That with no reservoir has each cell at the potentials that favour it least, of those that the two crystals allow. A relaxation has settled once its forces are under 0.12 eV/Å and the next step promises under 0.03 eV, or once they are under 0.35 eV/Å and two steps have gained under 0.03 eV.", "check_against_measurements": {"summary": "This method failed its comparison with measurements on such contacts. Against 8 published barriers of cleanly laid or reacted contacts on bare 6H-SiC, it was 0.39 eV off (root mean square), and 0.18 eV too high on average. Seven more, on oxygen-covered 3C-SiC, were 0.71 eV too low. Over all 15, the difference between two contacts was 0.51 eV off, which is worse than the 0.41 eV of predicting none, and had the right sign in only 12 of 23 pairs that differ by 0.2 eV or more. Most compounds, and interface energies, are unchecked. The calculated gaps are 0.11 to 0.14 eV under the measured ones in Hara's thesis (Kyoto University). So these values are this method's, and aren't known to be a real contact's.", "properties": {}}, "notes": ["with one cell, the barrier is that of the arrangement found, and another search could give a different one", "every interface is clean and at 0 K; the search lets the outer 3 to 4 Å of each crystal mix, which for a reactive metal can take up most or all of the contact, as that may be only 11 Å thick", "the search is short and can miss the lowest arrangement, and the barriers have no image lowering or band bending", "the k-mesh is shifted to leave out the zone's centre, so states at a band's very edge aren't sampled; a negative barrier means that the Fermi level lies in the band, and its size is rough", "VASP supplied the band edges' small steps from the k-mesh to the true extrema, and the spin–orbit shift"], "electron_barrier_eV": 0.87, "hole_barrier_eV": 1.35, "hse06_band_gap_eV": 2.22, "interface_energy_J_per_m2": 1.12, "interface_energy_with_no_reservoir_J_per_m2": 2.07, "values_are": "means over the cells", "cells_without_a_result": 0, "barrier_standard_error_eV": 0.27, "barrier_standard_error_is": "from the 0.27 eV by which such a contact's cells usually scatter", "chemical_potentials_against_the_elements_eV": {"Si": -0.36, "C": -0.36, "Ti": -1.84, "Pt": -0.61}, "cells": [{"contact_face": "(100)", "contact_strains_percent": [-0.7, -0.7], "area_angstrom2": 75.8, "formula": "C72Pt55Si80Ti15", "electron_barrier_eV": 0.87, "hole_barrier_eV": 1.35, "interface_energy_J_per_m2": 1.12, "k_mesh": [4, 4, 1], "largest_force_eV_per_angstrom": 0.078, "relaxation_settled": true, "thickest_mixed_layer_angstrom": 0.0, "contact_atoms": 70, "contact_atoms_over_3.6_angstrom_from_the_semiconductors": 50, "structure_from_the_learned_potential": {"lattice_angstrom": [[6.157, 6.157, 0.0], [-6.157, 6.157, 0.0], [-1.569, 4.422, 35.512]], "species": ["Pt", "Pt", "Pt", "Pt", "Pt", "Ti", "Ti", "Ti", "Ti", "Ti", "Pt", "Pt", "Pt", "Pt", "Pt", "Pt", "Pt", "Pt", "Pt", "Pt", "Si", "Si", "Si", "Si", "Si", "Si", "Si", "Si", "C", "C", "C", "C", "C", "C", "C", "C", "Si", "Si", "Si", "Si", "Si", "Si", "Si", "Si", "C", "C", "C", "C", "C", "C", "C", "C", "Si", "Si", "Si", "Si", "Si", "Si", "Si", "Si", "C", "C", "C", "C", "C", "C", "C", "C", "Si", "Si", "Si", "Si", "Si", "Si", "Si", "Si", "C", "C", "C", "C", "C", "C", "C", "C", "Si", "Si", "Si", "Si", "Si", "Si", "Si", "Si", "C", "C", "C", "C", "C", "C", "C", "C", "Si", "Si", "Si", "Si", "Si", "Si", "Si", "Si", "C", "C", "C", "C", "C", "C", "C", "C", "Si", "Si", "Si", "Si", "Si", "Si", "Si", "Si", "C", "C", "C", "C", "C", "C", "C", "C", "Si", "Si", "Si", "Si", "Si", "Si", "Si", "Si", "C", "C", "C", "C", "C", "C", "C", "C", "Si", "Si", "Si", "Si", "Si", "Si", "Si", "Si", "C", "C", "C", "C", "C", "C", "C", "C", "Si", "Si", "Si", "Si", "Si", "Si", "Si", "Si", "Pt", "Pt", "Pt", "Pt", "Pt", "Pt", "Pt", "Pt", "Pt", "Pt", "Ti", "Ti", "Ti", "Ti", "Ti", "Pt", "Pt", "Pt", "Pt", "Pt", "Pt", "Pt", "Pt", "Pt", "Pt", "Pt", "Pt", "Pt", "Pt", "Pt", "Pt", "Pt", "Pt", "Pt", "Pt", "Ti", "Ti", "Ti", "Ti", "Ti", "Pt", "Pt", "Pt", "Pt", "Pt", "Pt", "Pt", "Pt", "Pt", "Pt"], "cartesian_positions_angstrom": [[-0.341, 8.513, -14.392], [-1.595, 4.759, -14.382], [3.27, 7.103, -14.364], [1.999, 3.56, -14.366], [-5.253, 5.894, -14.352], [4.543, 4.737, -14.34], [-2.826, 7.181, -14.319], [-0.403, 2.274, -14.308], [2.09, 9.684, -14.308], [0.846, 5.941, -14.297], [-2.26, 9.026, -12.5], [-2.189, 2.839, -12.488], [1.468, 1.659, -12.492], [1.417, 7.813, -12.475], [-1.052, 6.645, -12.412], [5.22, 6.653, -12.4], [2.81, 5.319, -12.201], [-3.392, 5.216, -12.196], [0.186, 4.23, -12.181], [0.143, 10.314, -12.176], [-1.565, 4.632, -10.532], [4.602, 4.612, -10.477], [4.289, 7.684, -10.346], [-1.854, 7.703, -10.343], [1.551, 4.622, -10.333], [1.485, 10.804, -10.325], [-4.281, 7.701, -10.25], [1.898, 7.698, -10.243], [-1.531, 3.108, -9.311], [-1.555, 6.125, -9.294], [-1.535, 9.256, -9.286], [4.608, 6.121, -9.28], [1.562, 9.266, -9.239], [1.569, 3.104, -9.237], [1.518, 6.146, -9.232], [-4.646, 6.159, -9.227], [-0.007, 3.091, -8.204], [-0.004, 9.242, -8.192], [-0.029, 6.159, -8.19], [6.129, 6.166, -8.176], [-3.049, 3.106, -8.165], [-3.075, 6.137, -8.164], [3.082, 6.134, -8.159], [-3.052, 9.255, -8.151], [-0.011, 1.554, -7.096], [-0.008, 7.702, -7.098], [3.087, 7.699, -7.094], [-0.007, 4.621, -7.09], [-3.072, 7.694, -7.086], [-0.004, 10.778, -7.085], [-3.071, 4.62, -7.059], [3.085, 4.618, -7.054], [1.538, 7.698, -6.003], [1.536, 1.542, -6.001], [-1.539, 1.545, -5.991], [-1.536, 7.698, -5.99], [1.536, 10.775, -5.99], [1.533, 4.619, -5.99], [-1.533, 4.62, -5.982], [-1.532, 10.777, -5.979], [-1.539, 3.08, -4.896], [-1.537, 6.161, -4.897], [-4.62, 6.16, -4.904], [1.537, 3.078, -4.903], [1.537, 6.161, -4.904], [1.537, 9.234, -4.903], [-1.538, 9.235, -4.896], [4.62, 6.162, -4.898], [0.0, 0.0, -3.81], [0.0, 3.079, -3.81], [-3.079, 3.079, -3.81], [-3.079, 6.157, -3.81], [3.079, 3.079, -3.81], [3.079, 6.157, -3.81], [0.0, 6.157, -3.81], [0.0, 9.236, -3.81], [0.0, 1.539, -2.721], [0.0, 4.618, -2.721], [-3.079, 4.618, -2.721], [-3.079, 7.696, -2.721], [3.079, 4.618, -2.721], [3.079, 7.696, -2.721], [0.0, 7.696, -2.721], [0.0, 10.775, -2.721], [1.539, 10.775, -1.633], [1.539, 1.539, -1.633], [4.618, 7.696, -1.633], [-1.539, 4.618, -1.633], [-1.539, 7.696, -1.633], [4.618, 4.618, -1.633], [1.539, 4.618, -1.633], [1.539, 7.696, -1.633], [-4.618, 6.157, -0.544], [1.539, 3.079, -0.544], [-1.539, 3.079, -0.544], [-1.539, 6.157, -0.544], [-1.539, 9.236, -0.544], [4.618, 6.157, -0.544], [1.539, 6.157, -0.544], [1.539, 9.236, -0.544], [-3.079, 3.079, 0.544], [-3.079, 6.157, 0.544], [0.0, 0.0, 0.544], [0.0, 3.079, 0.544], [0.0, 6.157, 0.544], [0.0, 9.236, 0.544], [3.079, 3.079, 0.544], [3.079, 6.157, 0.544], [-3.079, 4.618, 1.633], [-3.079, 7.696, 1.633], [0.0, 1.539, 1.633], [0.0, 4.618, 1.633], [0.0, 7.696, 1.633], [0.0, 10.775, 1.633], [3.079, 4.618, 1.633], [3.079, 7.696, 1.633], [4.618, 7.696, 2.721], [-1.539, 4.618, 2.721], [-4.618, 4.618, 2.721], [1.539, 1.539, 2.721], [1.539, 4.618, 2.721], [1.539, 7.696, 2.721], [-1.539, 7.696, 2.721], [4.618, 4.618, 2.721], [-1.539, 3.079, 3.81], [-1.539, 6.157, 3.81], [-4.618, 6.157, 3.81], [1.539, 3.079, 3.81], [1.539, 6.157, 3.81], [1.539, 9.236, 3.81], [-1.539, 9.236, 3.81], [4.618, 6.157, 3.81], [-0.0, -0.005, 4.908], [0.001, 3.078, 4.901], [-3.078, 3.081, 4.892], [-3.077, 6.151, 4.9], [3.079, 3.083, 4.894], [3.08, 6.149, 4.9], [-0.0, 6.153, 4.91], [-0.002, 9.233, 4.902], [3.082, 7.699, 5.966], [-3.076, 7.702, 5.97], [-3.078, 4.61, 5.993], [0.007, 1.543, 5.996], [3.079, 4.61, 5.999], [-0.009, 10.762, 6.003], [-0.002, 4.607, 6.006], [0.001, 7.7, 6.002], [-1.553, 1.561, 7.06], [1.564, 7.695, 7.069], [-1.562, 7.72, 7.075], [-4.593, 7.695, 7.074], [1.535, 10.743, 7.083], [1.542, 4.586, 7.097], [-1.541, 4.611, 7.1], [4.612, 4.607, 7.11], [-4.615, 6.123, 8.136], [1.554, 6.131, 8.141], [4.598, 6.182, 8.144], [-1.564, 6.175, 8.148], [1.578, 9.223, 8.186], [-1.555, 3.08, 8.193], [1.574, 3.061, 8.201], [-1.565, 9.24, 8.218], [0.005, 6.512, 9.152], [0.002, 0.331, 9.158], [-3.101, 6.102, 9.233], [3.082, 6.168, 9.24], [-0.002, 2.757, 9.25], [0.018, 8.905, 9.253], [3.086, 9.216, 9.383], [-3.09, 9.209, 9.439], [-2.608, 4.756, 11.083], [3.475, 4.802, 11.09], [2.39, 7.428, 11.104], [-3.666, 7.383, 11.102], [1.056, 9.834, 11.31], [1.062, 3.563, 11.321], [-0.106, 6.034, 11.385], [6.048, 6.084, 11.402], [-1.288, 8.584, 11.403], [-1.317, 2.355, 11.416], [1.769, 5.459, 13.205], [-1.977, 6.701, 13.219], [-0.726, 10.37, 13.217], [0.528, 1.788, 13.231], [2.971, 9.159, 13.251], [-4.344, 5.522, 13.263], [4.147, 6.614, 13.277], [0.607, 7.883, 13.274], [2.948, 3.018, 13.295], [-0.805, 4.278, 13.303], [1.12, 9.783, 15.221], [-0.104, 6.082, 15.249], [-1.333, 2.376, 15.233], [3.593, 4.839, 15.266], [-3.795, 7.32, 15.263], [6.058, 6.081, 15.232], [-1.328, 8.532, 15.223], [-2.581, 4.845, 15.271], [2.369, 7.312, 15.261], [1.118, 3.624, 15.239], [-4.419, 5.463, 17.216], [0.511, 7.926, 17.206], [-0.72, 4.239, 17.212], [4.21, 6.693, 17.213], [2.976, 2.999, 17.212], [-0.722, 10.39, 17.209], [-1.95, 6.694, 17.212], [2.971, 9.155, 17.211], [1.738, 5.462, 17.213], [0.51, 1.764, 17.21], [1.128, 9.763, 19.163], [-0.1, 6.076, 19.19], [-1.338, 2.399, 19.151], [3.599, 4.858, 19.185], [-3.807, 7.304, 19.198], [6.055, 6.079, 19.175], [-1.344, 8.539, 19.154], [-2.559, 4.855, 19.2], [2.348, 7.308, 19.188], [1.137, 3.613, 19.162]]}, "structure_relaxed_in_r2scan": {"lattice_angstrom": [[6.157, 6.157, 0.0], [-6.157, 6.157, 0.0], [-1.557, 4.397, 35.475]], "species": ["Pt", "Pt", "Pt", "Pt", "Pt", "Ti", "Ti", "Ti", "Ti", "Ti", "Pt", "Pt", "Pt", "Pt", "Pt", "Pt", "Pt", "Pt", "Pt", "Pt", "Si", "Si", "Si", "Si", "Si", "Si", "Si", "Si", "C", "C", "C", "C", "C", "C", "C", "C", "Si", "Si", "Si", "Si", "Si", "Si", "Si", "Si", "C", "C", "C", "C", "C", "C", "C", "C", "Si", "Si", "Si", "Si", "Si", "Si", "Si", "Si", "C", "C", "C", "C", "C", "C", "C", "C", "Si", "Si", "Si", "Si", "Si", "Si", "Si", "Si", "C", "C", "C", "C", "C", "C", "C", "C", "Si", "Si", "Si", "Si", "Si", "Si", "Si", "Si", "C", "C", "C", "C", "C", "C", "C", "C", "Si", "Si", "Si", "Si", "Si", "Si", "Si", "Si", "C", "C", "C", "C", "C", "C", "C", "C", "Si", "Si", "Si", "Si", "Si", "Si", "Si", "Si", "C", "C", "C", "C", "C", "C", "C", "C", "Si", "Si", "Si", "Si", "Si", "Si", "Si", "Si", "C", "C", "C", "C", "C", "C", "C", "C", "Si", "Si", "Si", "Si", "Si", "Si", "Si", "Si", "C", "C", "C", "C", "C", "C", "C", "C", "Si", "Si", "Si", "Si", "Si", "Si", "Si", "Si", "Pt", "Pt", "Pt", "Pt", "Pt", "Pt", "Pt", "Pt", "Pt", "Pt", "Ti", "Ti", "Ti", "Ti", "Ti", "Pt", "Pt", "Pt", "Pt", "Pt", "Pt", "Pt", "Pt", "Pt", "Pt", "Pt", "Pt", "Pt", "Pt", "Pt", "Pt", "Pt", "Pt", "Pt", "Pt", "Ti", "Ti", "Ti", "Ti", "Ti", "Pt", "Pt", "Pt", "Pt", "Pt", "Pt", "Pt", "Pt", "Pt", "Pt"], "cartesian_positions_angstrom": [[-0.362, 8.528, -14.368], [-1.607, 4.773, -14.381], [3.255, 7.136, -14.352], [1.979, 3.58, -14.366], [-5.284, 5.909, -14.354], [4.522, 4.767, -14.282], [-2.852, 7.208, -14.267], [-0.416, 2.284, -14.265], [2.083, 9.695, -14.254], [0.832, 5.964, -14.242], [-2.285, 9.066, -12.459], [-2.212, 2.873, -12.448], [1.454, 1.679, -12.489], [1.397, 7.827, -12.452], [-1.07, 6.65, -12.402], [5.203, 6.668, -12.39], [2.784, 5.366, -12.2], [-3.421, 5.251, -12.218], [0.187, 4.23, -12.205], [0.142, 10.317, -12.198], [-1.553, 4.619, -10.526], [4.621, 4.611, -10.465], [4.289, 7.682, -10.31], [-1.844, 7.696, -10.316], [1.537, 4.623, -10.327], [1.486, 10.783, -10.317], [-4.291, 7.694, -10.236], [1.918, 7.678, -10.216], [-1.525, 3.109, -9.296], [-1.549, 6.109, -9.292], [-1.528, 9.257, -9.283], [4.615, 6.106, -9.269], [1.565, 9.261, -9.233], [1.573, 3.105, -9.241], [1.522, 6.129, -9.218], [-4.644, 6.142, -9.232], [-0.003, 3.091, -8.199], [0.004, 9.242, -8.187], [-0.024, 6.151, -8.181], [6.134, 6.158, -8.171], [-3.046, 3.098, -8.159], [-3.074, 6.124, -8.163], [3.085, 6.123, -8.15], [-3.05, 9.251, -8.15], [-0.006, 1.549, -7.099], [-0.008, 7.698, -7.098], [3.089, 7.692, -7.092], [-0.004, 4.617, -7.083], [-3.07, 7.688, -7.094], [-0.002, 10.775, -7.079], [-3.071, 4.614, -7.056], [3.088, 4.61, -7.049], [1.539, 7.694, -6.003], [1.538, 1.539, -6.002], [-1.536, 1.542, -5.992], [-1.537, 7.694, -5.992], [1.536, 10.772, -5.987], [1.533, 4.615, -5.988], [-1.531, 4.617, -5.981], [-1.53, 10.773, -5.977], [-1.538, 3.077, -4.897], [-1.536, 6.158, -4.898], [-4.619, 6.159, -4.904], [1.538, 3.074, -4.903], [1.538, 6.158, -4.904], [1.538, 9.231, -4.903], [-1.538, 9.232, -4.897], [4.621, 6.16, -4.898], [0.0, 0.0, -3.81], [0.0, 3.079, -3.81], [-3.079, 3.079, -3.81], [-3.079, 6.157, -3.81], [3.079, 3.079, -3.81], [3.079, 6.157, -3.81], [0.0, 6.157, -3.81], [0.0, 9.236, -3.81], [0.0, 1.539, -2.721], [0.0, 4.618, -2.721], [-3.079, 4.618, -2.721], [-3.079, 7.696, -2.721], [3.079, 4.618, -2.721], [3.079, 7.696, -2.721], [0.0, 7.696, -2.721], [0.0, 10.775, -2.721], [1.539, 10.775, -1.633], [1.539, 1.539, -1.633], [4.618, 7.696, -1.633], [-1.539, 4.618, -1.633], [-1.539, 7.696, -1.633], [4.618, 4.618, -1.633], [1.539, 4.618, -1.633], [1.539, 7.696, -1.633], [-4.618, 6.157, -0.544], [1.539, 3.079, -0.544], [-1.539, 3.079, -0.544], [-1.539, 6.157, -0.544], [-1.539, 9.236, -0.544], [4.618, 6.157, -0.544], [1.539, 6.157, -0.544], [1.539, 9.236, -0.544], [-3.079, 3.079, 0.544], [-3.079, 6.157, 0.544], [0.0, 0.0, 0.544], [0.0, 3.079, 0.544], [0.0, 6.157, 0.544], [0.0, 9.236, 0.544], [3.079, 3.079, 0.544], [3.079, 6.157, 0.544], [-3.079, 4.618, 1.633], [-3.079, 7.696, 1.633], [0.0, 1.539, 1.633], [0.0, 4.618, 1.633], [0.0, 7.696, 1.633], [0.0, 10.775, 1.633], [3.079, 4.618, 1.633], [3.079, 7.696, 1.633], [4.618, 7.696, 2.721], [-1.539, 4.618, 2.721], [-4.618, 4.618, 2.721], [1.539, 1.539, 2.721], [1.539, 4.618, 2.721], [1.539, 7.696, 2.721], [-1.539, 7.696, 2.721], [4.618, 4.618, 2.721], [-1.539, 3.079, 3.81], [-1.539, 6.157, 3.81], [-4.618, 6.157, 3.81], [1.539, 3.079, 3.81], [1.539, 6.157, 3.81], [1.539, 9.236, 3.81], [-1.539, 9.236, 3.81], [4.618, 6.157, 3.81], [0.0, -0.001, 4.91], [0.001, 3.08, 4.902], [-3.077, 3.087, 4.89], [-3.077, 6.153, 4.897], [3.08, 3.085, 4.893], [3.08, 6.151, 4.897], [0.001, 6.156, 4.91], [-0.002, 9.237, 4.902], [3.088, 7.704, 5.961], [-3.075, 7.702, 5.967], [-3.078, 4.615, 5.99], [0.01, 1.547, 6.004], [3.08, 4.613, 5.993], [-0.009, 10.768, 6.007], [-0.001, 4.61, 6.007], [0.005, 7.705, 6.002], [-1.553, 1.566, 7.062], [1.574, 7.702, 7.061], [-1.558, 7.728, 7.07], [-4.584, 7.7, 7.075], [1.538, 10.751, 7.082], [1.545, 4.593, 7.091], [-1.544, 4.621, 7.098], [4.606, 4.614, 7.109], [-4.601, 6.13, 8.144], [1.569, 6.14, 8.129], [4.594, 6.19, 8.152], [-1.562, 6.182, 8.144], [1.592, 9.233, 8.18], [-1.559, 3.089, 8.194], [1.589, 3.069, 8.203], [-1.568, 9.249, 8.206], [0.021, 6.534, 9.127], [0.005, 0.326, 9.148], [-3.084, 6.103, 9.23], [3.076, 6.153, 9.238], [0.003, 2.772, 9.229], [0.017, 8.907, 9.222], [3.086, 9.238, 9.378], [-3.077, 9.223, 9.438], [-2.604, 4.764, 11.111], [3.481, 4.809, 11.117], [2.348, 7.409, 11.108], [-3.694, 7.36, 11.129], [1.045, 9.825, 11.303], [1.062, 3.553, 11.314], [-0.115, 6.021, 11.366], [6.034, 6.076, 11.404], [-1.316, 8.569, 11.363], [-1.351, 2.338, 11.376], [1.75, 5.454, 13.158], [-1.98, 6.707, 13.169], [-0.726, 10.365, 13.179], [0.507, 1.773, 13.181], [2.946, 9.147, 13.198], [-4.351, 5.501, 13.269], [4.134, 6.604, 13.282], [0.58, 7.878, 13.267], [2.942, 3.017, 13.296], [-0.814, 4.263, 13.283], [1.103, 9.777, 15.21], [-0.12, 6.071, 15.229], [-1.337, 2.364, 15.212], [3.582, 4.83, 15.263], [-3.807, 7.31, 15.248], [6.049, 6.076, 15.234], [-1.338, 8.524, 15.213], [-2.592, 4.826, 15.264], [2.355, 7.311, 15.25], [1.106, 3.622, 15.23], [-4.428, 5.457, 17.202], [0.505, 7.917, 17.191], [-0.73, 4.23, 17.194], [4.198, 6.692, 17.197], [2.963, 2.988, 17.196], [-0.733, 10.385, 17.19], [-1.958, 6.69, 17.202], [2.965, 9.15, 17.196], [1.732, 5.454, 17.202], [0.503, 1.76, 17.192], [1.126, 9.758, 19.142], [-0.109, 6.067, 19.159], [-1.358, 2.391, 19.128], [3.594, 4.852, 19.161], [-3.818, 7.296, 19.18], [6.043, 6.077, 19.163], [-1.353, 8.533, 19.128], [-2.565, 4.854, 19.18], [2.337, 7.295, 19.182], [1.127, 3.608, 19.145]]}}], "notes_on_the_results": {"notes": ["the search could add or remove atoms at the chemical potentials given, as if from a reservoir, and the interface energy includes what that gained; had the two crystals been their only source, with pure elements left over, the same cells would give 2.07 J/m², or less if those elements reacted in turn"]}, "run_times": ["structure search with the learned potential PET-MAD (222 atoms): 2,070 s on 16 vCPUs (AMD EPYC).", "r²SCAN relaxation in our DFT code (222 atoms): 319 s on 16 vCPUs (Intel Xeon).", "r²SCAN single point in our DFT code (222 atoms): 2,880 s on 16 vCPUs (Intel Xeon)."]}